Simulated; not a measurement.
{"formula": "C12H22IPSi", "space_group": "P2_1", "property": "orbital make-up of the electronic states", "method": {"name": "r²SCAN+rVV10, with Löwdin's projections of the states", "program": "our DFT code", "known_error": "In our tests on 61 crystals, our DFT code and VASP agreed within 0.05 eV on a centre and 1 point on a share nine times in ten, but another choice of orbitals often changes a share by 10 to 60% of itself, and typically moves a centre by 0.1 eV, or by 0.3 for an early metal's d and 0.7 for a metal's p."}, "notes": ["Our DFT code projects the states on free atoms' orbitals, made orthogonal by Löwdin's method, and our own script averages over energy, so counts and shares are approximate.", "A shell's centre is the mean energy of the middle 80% of its filled states, over all its element's atoms, and its marks are the means around their 10% and 90% points. Its count includes its share of the bonds, so a formally empty shell has one too.", "Energies are from the valence-band top, and states are counted down to −12 eV, or −17 for Si 3p, C 2p, P 3p and I 5p. A shell may have gaps between its marks, so its centre is a mean and needn't be a level. Weight in a distant band can pull a mark far out, and the centre too.", "The shares of the highest filled and the lowest empty state are means over any states that are degenerate with them. Those within 0.3 eV can differ, since a flatter band nearby can outweigh that state.", "The rest of the states lies in shells that aren't named, such as most elements' outer s, or in no orbital, as between the atoms.", "These states are calculated without spin–orbit coupling, which would split I 5p.", "The remaining notes are on the crystal's structure and ground state.", "In a crystal of molecules, the gap in r²SCAN+rVV10 was typically 35 to 45% narrower than by G₀W₀ in our tests.", "With spin–orbit coupling a gap in r²SCAN+rVV10 is usually too narrow, so it needn't be nearer the real one than the gap without."], "values": {"filled_shells": {"Si 3p": {"electrons_per_atom": 1.9, "centre_eV": null, "lower_mark_eV": null, "upper_mark_eV": -2.1}, "C 2p": {"electrons_per_atom": 3.4, "centre_eV": null, "lower_mark_eV": null, "upper_mark_eV": -1.9}, "P 3p": {"electrons_per_atom": 2.5, "centre_eV": null, "lower_mark_eV": null, "upper_mark_eV": -3.6}, "H 1s": {"electrons_per_atom": 0.6, "centre_eV": -5.19, "lower_mark_eV": -7.9, "upper_mark_eV": -3.4}, "I 5p": {"electrons_per_atom": 5.7, "centre_eV": -0.08, "lower_mark_eV": -0.2, "upper_mark_eV": 0.0}}, "shares_within_0.3_eV_of_the_valence_band_top_percent": {"I 5p": 93, "C 2p": 4, "H 1s": 1, "the rest": 2}, "shares_within_0.3_eV_of_the_conduction_band_bottom_percent": {"C 2p": 83, "P 3p": 3, "H 1s": 2, "Si 3p": 2, "the rest": 10}, "shares_of_the_highest_filled_state_percent": {"I 5p": 94, "C 2p": 4, "the rest": 1}, "shares_of_the_lowest_empty_state_percent": {"C 2p": 82, "P 3p": 4, "Si 3p": 2, "H 1s": 2, "the rest": 10}}, "structure": {"cell": {"a": 7.056, "b": 12.43, "c": 9.113, "beta": 108.92}, "sites": [["Si", "2a", 0.0973, 0.0001, 0.147], ["C", "2a", 0.0474, 0.0758, 0.8196], ["C", "2a", 0.1081, 0.1425, 0.7194], ["C", "2a", 0.1434, 0.0799, 0.9825], ["C", "2a", 0.1496, 0.3601, 0.2022], ["C", "2a", 0.1735, 0.4914, 0.8657], ["C", "2a", 0.2063, 0.4805, 0.4764], ["C", "2a", 0.2247, 0.8662, 0.1624], ["C", "2a", 0.2179, 0.0709, 0.3356], ["C", "2a", 0.2643, 0.2148, 0.7767], ["C", "2a", 0.3044, 0.152, 0.0341], ["C", "2a", 0.3641, 0.2188, 0.9348], ["C", "2a", 0.386, 0.5619, 0.2583], ["P", "2a", 0.1692, 0.4946, 0.2738], ["H", "2a", 0.0212, 0.3226, 0.2244], ["H", "2a", 0.0315, 0.1405, 0.5956], ["H", "2a", 0.0773, 0.4388, 0.4912], ["H", "2a", 0.1333, 0.3555, 0.0799], ["H", "2a", 0.1393, 0.1453, 0.3438], ["H", "2a", 0.1759, 0.8163, 0.0585], ["H", "2a", 0.2056, 0.8213, 0.2599], ["H", "2a", 0.1774, 0.4448, 0.765], ["H", "2a", 0.2071, 0.0165, 0.4272], ["H", "2a", 0.231, 0.5584, 0.5352], ["H", "2a", 0.229, 0.5721, 0.8533], ["H", "2a", 0.2786, 0.4534, 0.9672], ["H", "2a", 0.2888, 0.3194, 0.2681], ["H", "2a", 0.3078, 0.2661, 0.6967], ["H", "2a", 0.3408, 0.431, 0.5229], ["H", "2a", 0.3763, 0.0898, 0.3601], ["H", "2a", 0.3638, 0.5861, 0.1392], ["H", "2a", 0.3853, 0.8813, 0.1887], ["H", "2a", 0.3874, 0.1584, 0.1567], ["H", "2a", 0.4092, 0.6336, 0.3314], ["H", "2a", 0.4888, 0.2733, 0.9839], ["H", "2a", 0.5158, 0.5085, 0.2989], ["I", "2a", 0.2798, 0.7907, 0.62]], "relaxed_in": "r²SCAN+rVV10", "starting_structure": "a measured one from the Crystallography Open Database"}, "ground_state": {"method": "r²SCAN+rVV10", "program": "our DFT code", "energy_above_hull_meV_per_atom": 72, "magnetic_order": "none"}, "notes_on_the_results": {"notes": ["Part of Si 3p lies far down, among the s bands, which pull its lower mark down to −12.4 eV, and can pull its centre too, which comes out at −4.65 eV, so neither is given as a value.", "Part of C 2p lies far down, among the s bands, which pull its lower mark down to −9.2 eV, and can pull its centre too, which comes out at −4.92 eV, so neither is given as a value.", "Part of P 3p lies far down, among the s bands, which pull its lower mark down to −13.7 eV, and can pull its centre too, which comes out at −7.13 eV, so neither is given as a value."]}, "run_times": {"this_property": ["Our DFT code, r²SCAN+rVV10 single point with density of states (74 atoms, 36 k-points, 315-point k-mesh for the density of states): 8.2 min on 16 vCPUs (Intel Xeon)."]}}